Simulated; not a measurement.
{"formula": "Ga3AlP4", "space_group": "P-43m", "property": "a dopant's or impurity's charge states, levels and formation energy", "of": {"defect": "Ir on Al's site"}, "series": ["Guests on Al's site in Ga3AlP4 (P-43m)", "Ir on Al's site in different crystals"], "results": {"r²SCAN": {"method": {"name": "r²SCAN supercell at one k-point, searched from several starting structures in PBEsol, corrected for its size, and set against HSE06's band edges, with the energies of the states that are stable or nearly so from a larger supercell of 96 atoms", "program": "VASP 6.6.1 for the supercells and the alignment of the band edges, and our DFT code for the host's permittivities, gap in HSE06 and competing phases, with our own scripts for the search, the relaxations and the size correction", "known_error": "As it's run here, against 33 measured levels of 4d and 5d metals on a site (21 in Si or Ge), this method was 0.18 eV off on average, or 14% of the gap (35% at worst), and mostly too high, where guessing mid-gap is 26% off. Any that it didn't find in the gap (5) count as at its edge. That passed our mark. The tests of the method as it's run here weren't blind: the calculation, and our rules for which values count, were refined after results on those cases had been seen, though nothing was fitted to them. Formation energies were checked only for 8 interstitial 3d metals in Si, and were 0.43 eV (16%) from measured ones on average, and mostly too low.", "formation_energies": "They are VASP's, all lowered by 0.01 eV, which is our DFT code's difference from it on single points at a charge of −1, each with its own elements. That is because VASP's PAW files here are lighter."}, "values": {"host_band_gap_in_HSE06_eV": 2.29, "stable_charges": [2, 1, -1, -2], "further_charges_may_be_stable": true, "transition_levels": [{"charges": "+2/+1", "above_valence_band_eV": 0.31, "below_conduction_band_eV": 1.97}, {"charges": "+1/-1", "above_valence_band_eV": 1.1, "below_conduction_band_eV": 1.19}, {"charges": "-1/-2", "above_valence_band_eV": 2.08, "below_conduction_band_eV": 0.21}], "formation_energy_with_fermi_level_at_valence_band_top_eV": {"+2": 1.53, "+1": 1.85, "0": 2.97, "-1": 4.05, "-2": 6.13, "-3": 8.52, "-4": 11.38}, "formation_energy_with_fermi_level_in_mid_gap_eV": 2.9, "growth_for_these_energies": {"favours_the_defect": "most", "chemical_potentials_from_elements_at_0_K_eV": {"Ir": -1.21, "Al": -0.86}, "in_equilibrium_with": ["solid AlP from the Materials Project", "solid IrP₂ from the Materials Project", "solid IrAl from the Materials Project"]}, "unpaired_electrons": {"+2": 0, "+1": 1, "-1": null, "-2": null}}, "bader_charges": {"method": "Bader's partition of r²SCAN's density in our DFT code, on VASP's structures and spins, in units of e. They are usually much smaller than formal charges.", "by_the_cell's_charge": {"+2": {"guest": -0.15, "atom_that_it_replaces": 2.21, "nearest_neighbours": [{"element": "P", "count": 4, "mean_charge": -0.49, "in_the_perfect_crystal": -1.24}]}, "+1": {"guest": -0.15, "atom_that_it_replaces": 2.21, "nearest_neighbours": [{"element": "P", "count": 4, "mean_charge": -0.56, "in_the_perfect_crystal": -1.24}]}, "−1": {"guest": -0.2, "atom_that_it_replaces": 2.21, "nearest_neighbours": [{"element": "P", "count": 4, "mean_charge": -0.68, "in_the_perfect_crystal": -1.24}]}, "−2": {"guest": -0.32, "atom_that_it_replaces": 2.21, "nearest_neighbours": [{"element": "P", "count": 4, "mean_charge": -0.69, "in_the_perfect_crystal": -1.24}]}}}, "second_code": {"method": "Our DFT code repeated the stable states in r²SCAN as single points on VASP's structures and spins, with its own PAW files and its own energies of the elements. It then searched each for a lower electronic state, with the spin free and the atoms held. The structures, the band edges, any change in a larger supercell and any hydrogen-like estimate are taken from the first calculation, so those aren't checked.", "levels_above_valence_band": {"(+2/+1)": {"VASP_eV": 0.31, "dft_eV": 0.33, "difference_as_percent_of_the_gap": 0.5}, "(+1/−1)": {"VASP_eV": 1.1, "dft_eV": 1.1, "difference_as_percent_of_the_gap": 0.1}, "(−1/−2)": {"VASP_eV": 2.08, "dft_eV": 2.07, "difference_as_percent_of_the_gap": -0.3}}, "formation_energy_from_the_elements_in_mid_gap": {"VASP_eV": 2.56, "dft_eV": 2.55, "difference_as_percent": -0.3}, "search_by_charge": {"+2": "It found no state more than 0.05 eV lower.", "+1": "It found no state more than 0.05 eV lower.", "−1": "It found no state more than 0.05 eV lower.", "−2": "It found no state more than 0.05 eV lower."}}, "g0w0": {"method": "Our DFT code ran G₀W₀ from r²SCAN, without spin–orbit coupling, on the host's own cell, with a k-mesh of 3×3×3, and on the defect's closed shells, with the supercell's 48 sites and one k-point. A closed shell's quasiparticle gives the level with the atoms held, and our own code corrects that for the cell's size, taking its charge as a point. VASP's energy of the relaxation that follows is added where an electron leaves, and subtracted where one arrives. A level that takes several electrons at once is the mean of its steps. These levels weren't converged in the cell's size or checked against measurements, and a d or f level can depend strongly on the functional from which G₀W₀ starts.", "host's_gap_eV": 2.5, "levels": {"(+2/+1)": {"r²SCAN's_level_as_percent_of_HSE06's_gap": 14, "G₀W₀'s_level_above_its_valence_band_eV": 0.34, "as_percent_of_its_gap": 14, "steps": [{"from_charge": 2, "to_charge": 1, "G₀W₀'s_level_with_the_atoms_held_eV": 0.43, "r²SCAN's_relaxation_energy_eV": 0.19, "change_in_a_larger_supercell_eV": 0.1}]}}}}, "HSE06": {"method": {"name": "HSE06 supercell at one k-point, with the atoms relaxed from where r²SCAN left them after a search in PBEsol, and corrected for its size, with r²SCAN's changes of energy in a larger supercell of 96 atoms", "program": "Our DFT code, after the semilocal runs in VASP 6.6.1, with our own scripts for the search, the relaxations and the size correction", "known_error": "As it's run here, against 33 measured levels of 4d and 5d metals on a site (21 in Si or Ge), this method was 0.12 eV off on average, or 10% of the gap (32% at worst), and mostly too high, where guessing mid-gap is 26% off. Any that it didn't find in the gap (6) count as at its edge. That passed our mark. The tests of the method as it's run here weren't blind: the calculation, and our rules for which values count, were refined after results on those cases had been seen, though nothing was fitted to them."}, "values": {"host_band_gap_eV": 2.29, "stable_charges": [2, 1, 0, -1, -2], "transition_levels": [{"charges": "+2/+1", "above_valence_band_eV": 0.22, "below_conduction_band_eV": 2.06}, {"charges": "+1/0", "above_valence_band_eV": 1.02, "below_conduction_band_eV": 1.27}, {"charges": "0/-1", "above_valence_band_eV": 1.07, "below_conduction_band_eV": 1.22}, {"charges": "-1/-2", "above_valence_band_eV": 2.1, "below_conduction_band_eV": 0.19}]}}, "DD-RSH-CAM": {"method": {"name": "DD-RSH-CAM supercell at one k-point, with the atoms relaxed from where r²SCAN left them after a search in PBEsol, and corrected for its size, with r²SCAN's changes of energy in a larger supercell of 96 atoms", "program": "Our DFT code, after the semilocal runs in VASP 6.6.1, with our own scripts for the search, the relaxations and the size correction", "known_error": "As it's run here, against 31 measured levels of 4d and 5d metals on a site (21 in Si or Ge), this method was 0.17 eV off on average, or 13% of the gap (32% at worst), and mostly too high, where guessing mid-gap is 25% off. Any that it didn't find in the gap (6) count as at its edge. That passed our mark. It gave no value for 2 more. The tests of the method as it's run here weren't blind: the calculation, and our rules for which values count, were refined after results on those cases had been seen, though nothing was fitted to them."}, "values": {"host_band_gap_eV": 2.37, "stable_charges": [2, 1, 0, -1, -2], "transition_levels": [{"charges": "+2/+1", "above_valence_band_eV": 0.3, "below_conduction_band_eV": 2.08}, {"charges": "+1/0", "above_valence_band_eV": 1.09, "below_conduction_band_eV": 1.28}, {"charges": "0/-1", "above_valence_band_eV": 1.12, "below_conduction_band_eV": 1.25}, {"charges": "-1/-2", "above_valence_band_eV": 2.21, "below_conduction_band_eV": 0.16}]}}}, "agreement": "The functionals r²SCAN, HSE06 and DD-RSH-CAM agree that this defect can turn positive (a donor level) or negative (an acceptor level), but not on its charges: in r²SCAN it is stable at a charge of +2, +1, −1 and −2; in HSE06 and DD-RSH-CAM at +2, +1, 0, −1 and −2. A level counts here however deep it is, and needn't dope the crystal. Further charges may be stable in r²SCAN. Of the levels that can be compared, (+2/+1) differs most: r²SCAN, HSE06 and DD-RSH-CAM put it 14%, 10% and 13% of the way up their gaps, and differ by 4% of the gap. These results aren't independent: the hybrids start from r²SCAN's structures and spins, or from each other's, and try no other charge, and r²SCAN takes HSE06's band edges.", "formation_energy_from_the_elements_in_mid_gap": {"about": "The guest comes from its element at 0 K, and any atom that it replaces returns to its own, so no compound limits their chemical potentials. The Fermi level is in the middle of HSE06's gap, and each method has its own lowest charge there. The elements have r²SCAN's structures and magnetic orders in each method, but for weak moments and moves worth under 0.05 eV, and any change that r²SCAN found in a larger supercell is added in each. Unless it's noted otherwise, the r²SCAN and rev-vdW-DF2 values are VASP's, shifted by our DFT code's difference from it on single points in r²SCAN. The HSE06 value comes from the same code and supercells as its levels, with no dispersion forces. The rev-vdW-DF2 value comes from single points in VASP on r²SCAN's structures and spins, at each charge within 0.5 eV of the lowest in r²SCAN. HSE06's and rev-vdW-DF2's formation energies haven't been checked against measurements. The charge in mid-gap is −1 in r²SCAN, −1 in HSE06, 0 in rev-vdW-DF2. HSE06's value rests on elemental Ir, and a hybrid is poorly suited to a metal with partly filled d bands.", "r²SCAN": {"program": "VASP, shifted towards our DFT code", "charge": -1, "energy_eV": 2.55}, "HSE06": {"program": "our DFT code", "charge": -1, "energy_eV": 2.48, "by_charge_with_fermi_level_at_valence_band_top_eV": {"+2": 1.31, "+1": 1.54, "0": 2.56, "−1": 3.63, "−2": 5.73}}, "rev-vdW-DF2": {"program": "VASP, shifted towards our DFT code", "charge": 0, "energy_eV": 2.61}, "agreement": {"on_the_sign": "they agree", "spread_eV": 0.13, "spread_as_percent_of_the_mean_size": 5}}, "explaining_quantities": {"about": "These are for the first supercell, and the charges that came out stable, except those whose energy is only an estimate. Each functional relaxes from the last one's structure, and stops once it's predicted to gain under 8 meV more (16 in r²SCAN, after its first step), so distances may be a few hundredths of an Å off its own minimum, or still the last one's. One k-point can split bonds that should be equal, by as much as 6% for a soft centre in a narrow gap, and so a splitting of that size doesn't show a real distortion. A guest's move off its site may be false too. Orbitals are Kohn–Sham ones at the supercell's one k-point, which misses the band edges, and count from that functional's own valence-band top with no correction for the cell's charge, so they aren't transition levels. The nearest atoms needn't all be bonded.", "host_band_edges_on_r²SCAN's_structure_with_the_mean_potentials_aligned": {"r²SCAN": {"valence_band_top_eV": 0.0, "conduction_band_bottom_eV": 1.89}, "HSE06": {"valence_band_top_eV": -0.26, "conduction_band_bottom_eV": 2.03}}, "host_static_permittivity_in_r²SCAN_principal_values": [10.9, 10.9, 10.9], "r²SCAN": {"moments_and_shares": "within VASP's atomic spheres", "nearest_atoms_of_the_replaced_atom_Å": {"P": [2.36, 2.36, 2.36, 2.36]}, "by_charge": {"+2": {"nearest_atoms_Å": {"P": [2.28, 2.28, 2.28, 2.29]}, "guest_off_its_site_Å": 0.02, "largest_move_of_a_host_atom_Å": 0.1, "the_cell's_moment_μB": 0, "highest_filled_orbital": {"eV": -0.67, "percent_on_the_guest": 10}, "lowest_empty_orbital": {"eV": 0.48, "percent_on_the_guest": 44}}, "+1": {"nearest_atoms_Å": {"P": [2.29, 2.29, 2.3, 2.3]}, "guest_off_its_site_Å": 0.08, "largest_move_of_a_host_atom_Å": 0.12, "the_cell's_moment_μB": 1, "moment_on_the_guest_μB": 0.34, "highest_filled_orbital": {"eV": 0.25, "percent_on_the_guest": 41}, "lowest_empty_orbital": {"eV": 0.75, "percent_on_the_guest": 48}}, "-1": {"is_settled": false, "nearest_atoms_Å": {"P": [2.31, 2.31, 2.31, 2.31]}, "guest_off_its_site_Å": 0.01, "largest_move_of_a_host_atom_Å": 0.06, "the_cell's_moment_μB": 3, "moment_on_the_guest_μB": 1.16, "highest_filled_orbital": {"eV": 0.77, "percent_on_the_guest": 47}, "lowest_empty_orbital": {"eV": 1.44, "percent_on_the_guest": 53}}, "-2": {"is_settled": false, "nearest_atoms_Å": {"P": [2.29, 2.29, 2.31, 2.31]}, "guest_off_its_site_Å": 0.16, "largest_move_of_a_host_atom_Å": 0.16, "the_cell's_moment_μB": 2, "moment_on_the_guest_μB": 0.78, "highest_filled_orbital": {"eV": 1.15, "percent_on_the_guest": 51}, "lowest_empty_orbital": {"eV": 1.81, "percent_on_the_guest": 52}}}}, "HSE06": {"moments_and_shares": "Hirshfeld's and Voronoi's, in our DFT code", "nearest_atoms_of_the_replaced_atom_Å": {"P": [2.36, 2.36, 2.36, 2.36]}, "by_charge": {"+2": {"nearest_atoms_Å": {"P": [2.26, 2.26, 2.27, 2.27]}, "guest_off_its_site_Å": 0.01, "largest_move_of_a_host_atom_Å": 0.11, "the_cell's_moment_μB": 0, "highest_filled_orbital": {"eV": -0.72, "percent_on_the_guest": 4}, "lowest_empty_orbital": {"eV": 0.89, "percent_on_the_guest": 28}}, "+1": {"nearest_atoms_Å": {"P": [2.27, 2.27, 2.28, 2.28]}, "guest_off_its_site_Å": 0.1, "largest_move_of_a_host_atom_Å": 0.15, "the_cell's_moment_μB": 1, "moment_on_the_guest_μB": 0.38, "highest_filled_orbital": {"eV": 0.15, "percent_on_the_guest": 24}, "lowest_empty_orbital": {"eV": 1.14, "percent_on_the_guest": 31}}, "0": {"nearest_atoms_Å": {"P": [2.28, 2.28, 2.28, 2.28]}, "guest_off_its_site_Å": 0.26, "largest_move_of_a_host_atom_Å": 0.24, "the_cell's_moment_μB": 0, "highest_filled_orbital": {"eV": 0.34, "percent_on_the_guest": 26}, "lowest_empty_orbital": {"eV": 1.58, "percent_on_the_guest": 33}}, "-1": {"no_atom_moved_in_this_functional": true, "nearest_atoms_Å": {"P": [2.31, 2.31, 2.31, 2.31]}, "guest_off_its_site_Å": 0.01, "largest_move_of_a_host_atom_Å": 0.06, "the_cell's_moment_μB": 3, "moment_on_the_guest_μB": 1.36, "highest_filled_orbital": {"eV": 0.73, "percent_on_the_guest": 29}, "lowest_empty_orbital": {"eV": 1.97, "percent_on_the_guest": 33}}, "-2": {"nearest_atoms_Å": {"P": [2.28, 2.28, 2.3, 2.3]}, "guest_off_its_site_Å": 0.18, "largest_move_of_a_host_atom_Å": 0.17, "the_cell's_moment_μB": 2, "moment_on_the_guest_μB": 0.92, "highest_filled_orbital": {"eV": 1.18, "percent_on_the_guest": 31}, "lowest_empty_orbital": {"eV": 2.35, "percent_on_the_guest": 30}}}}, "DD-RSH-CAM": {"moments_and_shares": "Hirshfeld's and Voronoi's, in our DFT code", "nearest_atoms_of_the_replaced_atom_Å": {"P": [2.35, 2.35, 2.35, 2.35]}, "by_charge": {"+2": {"nearest_atoms_Å": {"P": [2.25, 2.25, 2.26, 2.26]}, "guest_off_its_site_Å": 0.01, "largest_move_of_a_host_atom_Å": 0.1, "the_cell's_moment_μB": 0, "highest_filled_orbital": {"eV": -0.71, "percent_on_the_guest": 3}, "lowest_empty_orbital": {"eV": 1.06, "percent_on_the_guest": 27}}, "+1": {"nearest_atoms_Å": {"P": [2.27, 2.27, 2.28, 2.28]}, "guest_off_its_site_Å": 0.1, "largest_move_of_a_host_atom_Å": 0.15, "the_cell's_moment_μB": 1, "moment_on_the_guest_μB": 0.39, "highest_filled_orbital": {"eV": 0.13, "percent_on_the_guest": 22}, "lowest_empty_orbital": {"eV": 1.31, "percent_on_the_guest": 30}}, "0": {"nearest_atoms_Å": {"P": [2.27, 2.27, 2.28, 2.28]}, "guest_off_its_site_Å": 0.25, "largest_move_of_a_host_atom_Å": 0.23, "the_cell's_moment_μB": 0, "highest_filled_orbital": {"eV": 0.35, "percent_on_the_guest": 25}, "lowest_empty_orbital": {"eV": 1.74, "percent_on_the_guest": 32}}, "-1": {"nearest_atoms_Å": {"P": [2.31, 2.31, 2.31, 2.31]}, "guest_off_its_site_Å": 0.01, "largest_move_of_a_host_atom_Å": 0.05, "the_cell's_moment_μB": 3, "moment_on_the_guest_μB": 1.42, "highest_filled_orbital": {"eV": 0.67, "percent_on_the_guest": 27}, "lowest_empty_orbital": {"eV": 2.15, "percent_on_the_guest": 32}}, "-2": {"nearest_atoms_Å": {"P": [2.28, 2.28, 2.3, 2.3]}, "guest_off_its_site_Å": 0.19, "largest_move_of_a_host_atom_Å": 0.17, "the_cell's_moment_μB": 2, "moment_on_the_guest_μB": 0.96, "highest_filled_orbital": {"eV": 1.16, "percent_on_the_guest": 29}, "lowest_empty_orbital": {"eV": 2.54, "percent_on_the_guest": 28}}}}}, "structure": {"host": {"relaxed_in": "r²SCAN", "relaxed_by": "our DFT code", "cell": {"a": 5.459}, "sites": [["Ga", "3c", 0, 0.5, 0.5], ["Al", "1a", 0, 0, 0], ["P", "4e", 0.25, 0.25, 0.25]], "starting_structure": "an ordered model of a disordered alloy, made by putting other elements into a structure from the Materials Project or the Crystallography Open Database and relaxing it with the learned potential PET-OMat"}, "defect_in_r²SCAN": {"supercell_vectors_Å": [[-5.459, -5.459, 5.459], [-5.459, 5.459, 5.459], [-5.459, 0.0, -10.919]], "the_16_nearest_atoms_from_the_guest_by_charge_Å": {"+2": [["P", 1.32, 1.31, 1.31], ["P", -1.3, 1.31, -1.33], ["P", 1.32, -1.32, -1.32], ["P", -1.32, -1.33, 1.31], ["Ga", -2.72, -2.74, -0.07], ["Ga", 0.07, -2.74, 2.72], ["Ga", -2.73, 0.04, 2.74], ["Ga", 2.74, -2.74, 0.05], ["Ga", -0.04, 2.74, 2.74], ["Ga", -2.74, 2.74, 0.04], ["Ga", -0.05, -2.74, -2.74], ["Ga", -2.74, -0.06, -2.75], ["Ga", 2.75, -0.06, 2.73], ["Ga", 2.74, 0.05, -2.75], ["Ga", 0.06, 2.74, -2.76], ["Ga", 2.76, 2.74, -0.06]], "+1": [["P", 1.3, 1.37, 1.29], ["P", -1.31, 1.38, -1.28], ["P", 1.4, -1.21, -1.36], ["P", -1.39, -1.2, 1.38], ["Ga", -0.03, -2.62, -2.71], ["Ga", 0.03, -2.62, 2.72], ["Ga", -2.74, -2.62, -0.02], ["Ga", 2.75, -2.63, 0.03], ["Ga", -2.73, 0.05, -2.71], ["Ga", 2.74, 0.05, 2.72], ["Ga", 0.02, 2.79, -2.71], ["Ga", -0.02, 2.79, 2.72], ["Ga", 2.73, 2.8, -0.03], ["Ga", -2.73, 2.8, 0.04], ["Ga", 2.78, 0.11, -2.77], ["Ga", -2.77, 0.11, 2.78]], "-1, not settled": [["P", 1.33, 1.34, 1.33], ["P", -1.33, 1.34, -1.34], ["P", 1.34, -1.33, -1.34], ["P", -1.34, -1.34, 1.34], ["Ga", 2.71, 0.02, 2.71], ["Ga", -2.71, 0.02, -2.72], ["Ga", -2.71, -0.02, 2.71], ["Ga", -2.71, 2.72, -0.02], ["Ga", 0.01, 2.72, 2.71], ["Ga", -0.02, -2.72, 2.72], ["Ga", -2.71, -2.72, 0.02], ["Ga", 2.71, 2.72, 0.01], ["Ga", 2.72, -0.02, -2.72], ["Ga", 2.72, -2.72, -0.02], ["Ga", 0.02, -2.72, -2.72], ["Ga", -0.01, 2.72, -2.72]], "-2, not settled": [["P", 1.4, -1.15, -1.39], ["P", -1.4, -1.15, 1.4], ["P", -1.29, 1.42, -1.28], ["P", 1.28, 1.42, 1.29], ["Ga", 0.04, -2.54, -2.71], ["Ga", -0.05, -2.54, 2.72], ["Ga", 2.73, -2.55, -0.05], ["Ga", -2.73, -2.54, 0.06], ["Ga", -2.7, 0.19, -2.68], ["Ga", 2.69, 0.19, 2.69], ["Ga", -0.03, 2.83, -2.67], ["Ga", 2.76, 0.11, -2.75], ["Ga", 0.03, 2.83, 2.68], ["Ga", 2.68, 2.83, 0.04], ["Ga", -2.69, 2.83, -0.03], ["Ga", -2.76, 0.11, 2.76]]}}}, "notes": {"on all the methods": ["Charges from +2 to −4 were calculated, in a supercell of 48 atoms whose images lie 9.5 Å apart. There, at one mean-value k-point, away from Γ, VASP relaxed 50 defect structures with PBEsol, and then, with r²SCAN, the best at each charge that the defect held. A relaxation stops, often at its first step in the second functional, once it is predicted to gain under 4 meV more in the first or 8 meV in the second (16 after its first step), and that gain is counted. One that runs out of steps may have up to 50 meV left. The size correction (after Kumagai and Oba) uses a static permittivity of 10.9. Of the structures in PBEsol, 24 began from random distortions, at charges of +2, +1, 0, −1, −2 and −3. Where PBEsol left other forms near the best there, the lowest few were relaxed in r²SCAN too. That stage found no clearly lower state that is counted.", "An electron that might trap itself beside it wasn't sought.", "Only the nearest neighbours are listed, so longer bonds may be left out.", "Every value leaves out spin–orbit coupling, which in r²SCAN narrows the host's gap by 0.02 eV (1%). It is strong in the 5d shell of Ir, so any level or spin that involves that shell is less sure.", "The host was relaxed with its symmetry kept. On a coarser k-mesh that both codes took, VASP's gap with the supercell's PAW files differs from our DFT code's in HSE06 by +0.000 eV (+0.0%), and in DD-RSH-CAM by +0.007 eV (+0.3%).", "DD-RSH-CAM's share of exact exchange comes from the electronic permittivity in r²SCAN, and wasn't made self-consistent. Fitted to the screening in the random-phase approximation on r²SCAN's bands, its inverse range is 1.25 Å⁻¹.", "The search can still miss a lower structure. In 91 settled defects of a random sample, twelve further random starting structures at each charge that they held lowered the least energy at some Fermi level by over 0.1 eV in 11, in r²SCAN's first supercell. The median of those falls was 0.4 eV (17% of the gap), and the largest 1.9 eV. Counting unstable charges too, 27 of 424 states fell by over 0.1 eV. This record's values include no such further random structures.", "To scale any error here, 0.1 eV is 4.4% of this crystal's gap in HSE06. The tests and other runs of ours that the methods' notes cite mostly used earlier builds of the programs."], "on r²SCAN": ["Aligned by the mean electrostatic potential, HSE06's valence-band top lies 0.26 eV below r²SCAN's, and its conduction-band bottom 0.14 eV above r²SCAN's, whose gap is 1.89 eV with the supercell's settings. Unless it is said below, a deep level stays put while those edges move, so its depth changes by that edge's shift.", "With r²SCAN, VASP also relaxed the states that are stable or nearly so in a larger supercell, of 96 atoms whose images lie 13.4 Å apart, and corrected them likewise. That changed their energies by −0.38 eV at +2, −0.28 eV at +1, +0.12 eV at 0, −0.11 eV at −1, +0.03 eV at −2 and −0.11 eV at −3. The results include those changes, while the structures and the relaxation that follows a capture are the first cell's. Any other charge takes the change of the nearest one that was repeated. Counting from the valence-band top, the first cell alone gave (+2/+1) at 0.21 eV; (+1/0) at 0.73 eV; (0/−1) at 1.30 eV; (−1/−2) at 1.94 eV. A still larger cell might move (−1/−2) by up to as much again, either way.", "The level (+1/−1) takes more than one electron at once, but there the charge 0 lies 0.02 eV higher, so near that a negative U isn't shown.", "At a charge of −1, with three unpaired electrons and 61% of the atoms' spin on one Ir, it has 4 P at 2.31 Å, where Al had 4 P at 2.36 Å. At a charge of +1, with one unpaired electron and 54% of the atoms' spin on one Ir, it has 4 P at 2.29 Å, where Al had 4 P at 2.36 Å. At a charge of +2, it has 4 P at 2.28 Å, where Al had 4 P at 2.36 Å. At a charge of −2, with two unpaired electrons and 62% of the atoms' spin on one Ir, it has 4 P at 2.30 Å, where Al had 4 P at 2.36 Å.", "These energies put the crystal 3 meV per atom above its competing phases of other formulas, which is within the functional's error, so it is taken as level with them, which narrows the chemical potentials' range or fixes them.", "At a charge of +1 the defect can capture an electron from the conduction-band bottom, which frees 1.16 eV. Its luminescence isn't settled, since the larger supercell changed its two charges' energies unequally, and gave no relaxation energy that applies to it. The atoms then move, by 2.6 amu^½ Å in mass-weighted distance. Any error in HSE06's gap passes into these energies. This capture is at the level (+1/0), 1.12 eV above the valence-band top and 1.16 eV below the conduction-band bottom. That isn't among the levels above, since the state at a charge of 0 misses being stable by 0.02 eV where it comes nearest. In that state, it has 4 P at 2.29 Å, where Al had 4 P at 2.36 Å.", "Where Ir has a partly filled d or f shell, its levels are less sure, since r²SCAN misplaces such a shell. The spin isn't settled, since in the first supercell, with one unpaired electron the charge of −1 lies only about 0.05 eV higher than with three; and with no unpaired electrons the charge of −2 lies only about 0.08 eV higher than with two. That near the conduction-band bottom, and at so high a charge, (−1/−2) may not lie in the gap at all, given the error of the correction for the cell's size. No sure result came of the search for a distortion that traps a hole at a charge of 0, so a lower state at a charge of +1 may have been missed.", "The size correction reaches 2.5 eV in the first supercell, so the energy at a charge of −4 is less sure.", "The chemical potentials rest on energies at 0 K in r²SCAN, by our DFT code, of the elements, the host and any competing phases, each relaxed within its symmetry and searched for lower magnetic states in small cells. Those phases were picked from lists of known and predicted crystals by earlier calculations and learned potentials' estimates, so one may have been missed. Unmeasured cells that seem to be only the host with a little of the guest weren't counted."], "on HSE06": ["Our DFT code then relaxed the perfect cell and ten of the defect's structures in HSE06, on the same lattice. The perfect cell's atoms hardly moved. The valence-band top and the gap of 2.29 eV are HSE06's by our DFT code for the crystal's own cell, whose atoms were relaxed likewise, but on a k-mesh and with its symmetry kept. That hardly changed the gap.", "At each structure's end our DFT code searched for a lower electronic state, with the net spin free. The atoms were held in that search, so it can miss a state that is lower only once they have moved. For the states that count it found none more than 0.03 eV lower.", "With r²SCAN, VASP also relaxed the states that are stable or nearly so in a larger supercell, of 96 atoms whose images lie 13.4 Å apart, and corrected them likewise. That changed their energies by −0.38 eV at +2, −0.28 eV at +1, +0.12 eV at 0, −0.11 eV at −1, +0.03 eV at −2 and −0.11 eV at −3. HSE06 wasn't run in that cell, and its energies at those charges are given the same changes. A still larger cell might move a level by up to as much again, either way. Any other charge takes the change of the nearest one that was repeated.", "As the Fermi level rises through the gap, the defect's charge goes from +2 to +1, then 0, then −1, then −2. (+2/+1) lies 0.22 eV above the valence-band top and 2.06 eV below the conduction-band bottom. (+1/0) lies 1.02 eV above the valence-band top and 1.27 eV below the conduction-band bottom. (0/−1) lies 1.07 eV above the valence-band top and 1.22 eV below the conduction-band bottom. (−1/−2) lies 2.10 eV above the valence-band top and 0.19 eV below the conduction-band bottom.", "Counting from the valence-band top, the study from r²SCAN's energies, in the same gap, has (+2/+1) at 0.31 eV; (+1/−1) at 1.10 eV; (−1/−2) at 2.08 eV.", "At a charge of 0, it has 4 P at 2.28 Å, where Al had 4 P at 2.36 Å, and lies 0.3 Å off the site. At a charge of +1, with one unpaired electron and 38% of the atoms' spin on one Ir, it has 4 P at 2.28 Å, where Al had 4 P at 2.36 Å. At a charge of −1, with three unpaired electrons and 45% of the atoms' spin on one Ir, it has 4 P at 2.31 Å, where Al had 4 P at 2.36 Å. At a charge of +2, it has 4 P at 2.26 Å, where Al had 4 P at 2.36 Å. At a charge of −2, with two unpaired electrons and 46% of the atoms' spin on one Ir, it has 4 P at 2.29 Å, where Al had 4 P at 2.36 Å.", "The defect's own relaxation in HSE06 gained 0.01 eV at +2, 0.01 eV at +1, 0.01 eV at 0, 0.00 eV at −1, 0.01 eV at −2, 0.01 eV at −3 and 0.01 eV at −4.", "At a charge of +1 the defect can capture an electron from the conduction-band bottom, which frees 1.27 eV. Its luminescence isn't settled, since the larger supercell changed its two charges' energies unequally, and gave no relaxation energy that applies to it. The atoms then move, by 3.0 amu^½ Å in mass-weighted distance. Any error in HSE06's gap passes into these energies.", "Where Ir has a partly filled d or f shell, its levels are less sure, since its starting structures and spins come from semilocal functionals, and a hybrid too can misplace such a shell. That near the valence-band top, and at so high a charge, (+2/+1) may not lie in the gap at all, given the error of the correction for the cell's size. That near the conduction-band bottom, and at so high a charge, (−1/−2) may not lie in the gap at all, given the error of the correction for the cell's size. No sure result came of the search for a distortion that traps a hole at a charge of 0, so a lower state at a charge of +1 may have been missed.", "The charge 0 is stable by only 0.03 eV, which is within this method's error, so it may not be stable at all."], "on DD-RSH-CAM": ["Our DFT code then relaxed the perfect cell and ten of the defect's structures in DD-RSH-CAM, on the same lattice. The perfect cell's atoms moved by up to 0.01 Å, which gained 0.01 eV, and the defect's structures were given the same moves beforehand. The valence-band top and the gap of 2.38 eV are DD-RSH-CAM's by our DFT code for the crystal's own cell, whose atoms were relaxed likewise, but on a k-mesh and with its symmetry kept. That widened the gap by 0.01 eV. DD-RSH-CAM's share of exact exchange falls from 100% at short range to 11% at long range, which is the inverse of the crystal's electronic permittivity, and is half way between at 0.4 Å.", "At each structure's end our DFT code searched for a lower electronic state, with the net spin free. The atoms were held in that search, so it can miss a state that is lower only once they have moved. For the states that count it found none more than 0.03 eV lower.", "With r²SCAN, VASP also relaxed the states that are stable or nearly so in a larger supercell, of 96 atoms whose images lie 13.4 Å apart, and corrected them likewise. That changed their energies by −0.38 eV at +2, −0.28 eV at +1, +0.12 eV at 0, −0.11 eV at −1, +0.03 eV at −2 and −0.11 eV at −3. DD-RSH-CAM wasn't run in that cell, and its energies at those charges are given the same changes. A still larger cell might move a level by up to as much again, either way. Any other charge takes the change of the nearest one that was repeated.", "As the Fermi level rises through the gap, the defect's charge goes from +2 to +1, then 0, then −1, then −2. (+2/+1) lies 0.30 eV above the valence-band top and 2.08 eV below the conduction-band bottom. (+1/0) lies 1.09 eV above the valence-band top and 1.28 eV below the conduction-band bottom. (0/−1) lies 1.12 eV above the valence-band top and 1.25 eV below the conduction-band bottom. (−1/−2) lies 2.21 eV above the valence-band top and 0.16 eV below the conduction-band bottom.", "Counting from the valence-band top, the study from r²SCAN's energies, in HSE06's gap of 2.3 eV, has (+2/+1) at 0.31 eV; (+1/−1) at 1.10 eV; (−1/−2) at 2.08 eV. That puts (+2/+1) 1.97 eV, (+1/−1) 1.19 eV and (−1/−2) 0.21 eV below HSE06's conduction-band bottom.", "At a charge of 0, it has 4 P at 2.28 Å, where Al had 4 P at 2.35 Å. At a charge of +1, with one unpaired electron and 39% of the atoms' spin on one Ir, it has 4 P at 2.27 Å, where Al had 4 P at 2.35 Å. At a charge of −1, with three unpaired electrons and 47% of the atoms' spin on one Ir, it has 4 P at 2.31 Å, where Al had 4 P at 2.35 Å. At a charge of +2, it has 4 P at 2.26 Å, where Al had 4 P at 2.35 Å. At a charge of −2, with two unpaired electrons and 48% of the atoms' spin on one Ir, it has 4 P at 2.29 Å, where Al had 4 P at 2.35 Å.", "The defect's own relaxation in DD-RSH-CAM gained 0.01 eV at +2, 0.01 eV at +1, 0.02 eV at 0, 0.01 eV at −1, 0.01 eV at −2, 0.01 eV at −3 and 0.01 eV at −4.", "At a charge of +1 the defect can capture an electron from the conduction-band bottom, which frees 1.28 eV. Its luminescence isn't settled, since the larger supercell changed its two charges' energies unequally, and gave no relaxation energy that applies to it. The atoms then move, by 2.8 amu^½ Å in mass-weighted distance. Any error in DD-RSH-CAM's gap passes into these energies.", "Where Ir has a partly filled d or f shell, its levels are less sure, since its starting structures and spins come from semilocal functionals, and a hybrid too can misplace such a shell. That near the valence-band top, and at so high a charge, (+2/+1) may not lie in the gap at all, given the error of the correction for the cell's size. That near the conduction-band bottom, and at so high a charge, (−1/−2) may not lie in the gap at all, given the error of the correction for the cell's size. No sure result came of the search for a distortion that traps a hole at a charge of 0, so a lower state at a charge of +1 may have been missed.", "The charge 0 is stable by only 0.02 eV, which is within this method's error, so it may not be stable at all."]}, "run_times": ["HSE06 single point, with a search for lower states, in our DFT code, 2 runs (48 atoms): 89 to 154 s each on 8 vCPUs (Intel Xeon).", "HSE06 relaxation, with a search for lower states, in our DFT code, 11 runs (48 atoms): 38 to 834 s each on 8 vCPUs (AMD EPYC, Intel Xeon).", "HSE06 band edges of the host in our DFT code, 2 runs (8 atoms): 6 to 7 s each on 16 vCPUs (AMD EPYC, Intel Xeon).", "HSE06 relaxation of the host's own cell in our DFT code (8 atoms): 9 s on 8 vCPUs (AMD EPYC).", "DD-RSH-CAM single point, with a search for lower states, in our DFT code, 2 runs (48 atoms): 272 to 339 s each on 8 vCPUs (Intel Xeon).", "DD-RSH-CAM relaxation, with a search for lower states, in our DFT code, 11 runs (48 atoms): 210 to 1,342 s each on 8 vCPUs (AMD EPYC, Intel Xeon).", "DD-RSH-CAM band edges of the host in our DFT code, 2 runs (8 atoms): 9 s each on 16 vCPUs (AMD EPYC).", "DD-RSH-CAM relaxation of the host's own cell in our DFT code (8 atoms): 35 s on 8 vCPUs (Intel Xeon).", "HSE06 single point of a reference in our DFT code, 2 runs (1 atoms): 9 to 16 s each on 8 vCPUs (AMD EPYC).", "r²SCAN single point, with a search for lower states, in our DFT code, 5 runs (48 atoms): 39 to 204 s each on 8 vCPUs (AMD EPYC, Intel Xeon).", "r²SCAN single point of a reference in our DFT code, 2 runs (1 atoms): 3 to 5 s each on 8 vCPUs (AMD EPYC).", "G₀W₀ of the host in our DFT code (8 atoms): 22 s on 16 vCPUs (Intel Xeon).", "G₀W₀ of a doped supercell in our DFT code (48 atoms): 79 s on 16 vCPUs (Intel Xeon)."]}